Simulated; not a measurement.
{"formula": "C13H14N2O3", "space_group": "P-1", "property": "band gap", "method": {"name": "HSE06, without phonons or spin–orbit coupling, but for the values that name the coupling", "program": "dft", "known_error": ""}, "notes": ["Coordinates of k are in the reciprocal axes of the conventional cell."], "structure": {"cell": {"a": 4.199, "b": 10.472, "c": 13.524, "alpha": 75.1, "beta": 88.41, "gamma": 86.87}, "sites": [["C", "2i", 0.0148, 0.2447, 0.3146], ["C", "2i", 0.0256, 0.7639, 0.0953], ["C", "2i", 0.0626, 0.2499, 0.8022], ["C", "2i", 0.0612, 0.6665, 0.5331], ["C", "2i", 0.073, 0.3271, 0.9555], ["C", "2i", 0.0897, 0.3383, 0.372], ["C", "2i", 0.253, 0.9473, 0.6875], ["C", "2i", 0.2551, 0.3498, 0.7514], ["C", "2i", 0.2608, 0.4289, 0.9034], ["C", "2i", 0.2743, 0.8888, 0.9451], ["C", "2i", 0.2946, 0.4397, 0.3329], ["C", "2i", 0.3583, 0.4397, 0.8027], ["C", "2i", 0.4227, 0.0551, 0.6131], ["H", "2i", 0.0252, 0.8181, 0.2378], ["H", "2i", 0.0093, 0.3188, 0.0349], ["H", "2i", 0.0315, 0.9842, 0.7168], ["H", "2i", 0.0528, 0.9017, 0.9024], ["H", "2i", 0.2709, 0.104, 0.5489], ["H", "2i", 0.3342, 0.5093, 0.3779], ["H", "2i", 0.3208, 0.3568, 0.6722], ["H", "2i", 0.3359, 0.5006, 0.9422], ["H", "2i", 0.4023, 0.8972, 0.7521], ["H", "2i", 0.4206, 0.8063, 0.9293], ["H", "2i", 0.3839, 0.3937, 0.2014], ["H", "2i", 0.4054, 0.9789, 0.9228], ["H", "2i", 0.3591, 0.9831, 0.4171], ["H", "2i", 0.4865, 0.1299, 0.6513], ["O", "2i", 0.1144, 0.2503, 0.227], ["O", "2i", 0.1741, 0.8497, 0.634], ["O", "2i", 0.2087, 0.8666, 0.0519], ["N", "2i", 0.1902, 0.6683, 0.4557], ["N", "2i", 0.4412, 0.458, 0.2428]], "relaxed_in": "r²SCAN+rVV10", "starting_structure": "a measured one from the Crystallography Open Database"}, "values": {"band_gap_eV": 3.11, "gap_type": "direct", "valence_top_at": "zone-boundary point k = (0.5, 0, 0.5)", "conduction_bottom_at": "zone-boundary point k = (0.5, 0, 0.5)", "least_direct_gap_eV": 3.11, "band_gap_with_spin_orbit_eV": 3.11}, "ground_state": {"method": "r²SCAN+rVV10", "program": "dft", "energy_above_hull_meV_per_atom": 220, "band_gap_eV": 2.42, "magnetic_order": "none"}, "notes_on_the_results": {"notes": ["Spin–orbit coupling doesn't change the gap in r²SCAN on this structure, and so is taken not to change HSE06's.", "The remaining notes are on the crystal's structure and ground state.", "Its volume ends 9% smaller than in the measured structure from which it began. The calculation leaves out thermal and zero-point expansion."]}, "run_times": {"this_property": ["HSE06 single point with band energies (64 atoms, 20 k-points, bands at 4 k-points): 54 s on 32 vCPUs (Intel Xeon).", "r²SCAN single point, 2 runs (64 atoms): 13 s (20 k-points) and 28 s (80 k-points) on 16 vCPUs (Intel Xeon).", "r²SCAN single point with band energies, 3 runs (64 atoms, 20 k-points): from 11 s (bands at 15 k-points) to 41 s (bands at 98 k-points) on 16 vCPUs, summing to 86 s.", "r²SCAN+SOC single point with band energies (64 atoms, 20 k-points, with a search for the band edges over many further k-points): 45 s on 16 vCPUs (Intel Xeon).", "Together these used 75 vCPU-minutes.", "Of these, the runs added for a study of the band edges with spin–orbit coupling (methods run: r²SCAN, r²SCAN+SOC) used 46 vCPU-minutes.", "A calculation may also rest on runs that weren't added for it."]}}